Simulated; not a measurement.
{"formula": "Ca2AgZnN", "space_group": "P2_1/m", "property": "Bader charges", "method": {"name": "r²SCAN, with Bader's analysis of the density", "program": "our DFT code", "known_error": "In our tests on over 100 crystals, our DFT code's and VASP's mean charges of an element differed by 0.01 e in the median, and by about 0.3 e at most, in perchlorates, where our DFT code's match a calculation with all the electrons."}, "notes": ["Sites are numbered by element in the order of the structure's list, and are given only where an element's atoms differ by 0.05 e or more.", "A Bader charge is not an oxidation state: in a salt it's usually smaller, and in an alloy it also counts how the atoms share the space.", "Our own script averages the atoms' charges, and gives any maximum of the density on a bond between two like atoms of a non-metal or metalloid to those atoms.", "Electrons between the atoms, as in an electride, count as an atom's unless the density has a maximum there."], "structure": {"cell": {"a": 7.668, "b": 3.566, "c": 7.973, "beta": 115.05}, "sites": [["Ca", "2e", 0.1299, 0.25, 0.3781], ["Ca", "2e", 0.1906, 0.25, 0.0025], ["Ag", "2e", 0.6544, 0.25, 0.2744], ["Zn", "2e", 0.5672, 0.25, 0.637], ["N", "2e", 0.8464, 0.25, 0.809]], "relaxed_in": "r²SCAN", "starting_structure": "a calculated one from the Alexandria database"}, "values": {"mean_charges_e": {"Ca": 1.37, "Ag": -1.02, "Zn": 0.13, "N": -1.86}, "charges_of_unlike_sites_e": {"Ca1": 1.34, "Ca2": 1.41}, "mean_basin_volumes_Å3": {"Ca": 14.3, "Ag": 36.0, "Zn": 16.5, "N": 17.7}}, "ground_state": {"method": "r²SCAN", "program": "our DFT code", "energy_above_hull_meV_per_atom": 50, "magnetic_order": "none"}, "run_times": {"this_property": ["Our DFT code, r²SCAN single point with Bader charges (10 atoms, 432 k-points): 16 s on 16 vCPUs (AMD EPYC)."]}}